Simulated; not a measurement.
{"formula": "Ti6Fe5Co", "space_group": "Cmmm", "property": "orbital make-up of the electronic states", "method": {"name": "r²SCAN, with Löwdin's projections of the states", "program": "our DFT code", "known_error": "In our tests on 61 crystals, our DFT code and VASP agreed within 0.05 eV on a centre and 1 point on a share nine times in ten, but another choice of orbitals often changes a share by 10 to 60% of itself, and typically moves a centre by 0.1 eV, or by 0.3 for an early metal's d and 0.7 for a metal's p."}, "notes": ["Our DFT code projects the states on free atoms' orbitals, made orthogonal by Löwdin's method, and our own script averages over energy, so counts and shares are approximate.", "A shell's centre is the mean energy of the middle 80% of its filled states, over all its element's atoms, and its marks are the means around their 10% and 90% points. Its count includes its share of the bonds, so a formally empty shell has one too.", "Energies are from the Fermi level, and states are counted down to −12 eV, or −17 for Ti 3d. A shell may have gaps between its marks, so its centre is a mean and needn't be a level. Weight in a distant band can pull a mark far out, and the centre too.", "Densities of states are of both spins, and are converged to about 5%, except beside narrow peaks and in dips. Those at the Fermi level are averaged over about 0.1 eV, so beside a steep edge they take in its tail.", "The rest of the states lies in shells that aren't named, such as most elements' outer s, or in no orbital, as between the atoms. Most metals' empty p shells aren't projected on, so their neighbours' counts and shares take in part of that weight.", "The remaining notes are on the crystal's structure and ground state.", "r²SCAN puts the magnetic metals Cr, Fe and Co too low in energy beside many of their compounds, so one that has been made can seem unstable, most of all where that element is among its competing phases.", "r²SCAN can give a metal moments that are too large, or that the real one lacks, and can choose the wrong order."], "values": {"filled_shells": {"Ti 3d": {"electrons_per_atom": 2.9, "centre_eV": -2.35, "lower_mark_eV": -3.9, "upper_mark_eV": -1.0}, "Fe 3d": {"electrons_per_atom": 7.0, "centre_eV": -1.98, "lower_mark_eV": -3.3, "upper_mark_eV": -1.0}, "Co 3d": {"electrons_per_atom": 7.8, "centre_eV": -2.54, "lower_mark_eV": -3.8, "upper_mark_eV": -1.2}}, "states_at_the_fermi_level_per_eV_per_atom": 0.37, "mean_states_per_eV_per_atom_in_ranges_from_the_fermi_level": {"−1.5 to 0 eV": 0.99, "−0.3 to 0 eV": 0.32, "0 to 0.3 eV": 0.5, "0 to 1.5 eV": 1.2}, "shares_at_the_fermi_level_percent": {"Ti 3d": 41, "Fe 3d": 33, "Co 3d": 6, "the rest": 19}, "states_at_the_fermi_level_per_eV_per_atom_of_its_element": {"Ti 3d": 0.31, "Fe 3d": 0.29, "Co 3d": 0.27}}, "structure": {"cell": {"a": 4.181, "b": 12.543, "c": 5.897}, "sites": [["Ti", "4k", 0, 0, 0.2486], ["Ti", "8n", 0, 0.3326, 0.2499], ["Fe", "2b", 0.5, 0, 0], ["Fe", "4i", 0, 0.1667, 0], ["Fe", "4j", 0, 0.1663, 0.5], ["Co", "2c", 0.5, 0, 0.5]], "relaxed_in": "r²SCAN", "starting_structure": "a calculated one from the Alexandria database"}, "ground_state": {"method": "r²SCAN", "program": "our DFT code", "energy_above_hull_meV_per_atom": 9, "magnetic_order": "ferrimagnetic"}, "notes_on_the_results": {"notes": ["Within 1.5 eV of the Fermi level the density of states, per eV and atom and averaged over about 0.1 eV, is highest (2.40) at +1.30 eV. Within 1.5 eV of the Fermi level it is lowest (0.31) at −0.35 eV."]}, "run_times": {"this_property": ["Our DFT code, r²SCAN single point with density of states (12 atoms, 486 k-points, 3,179-point k-mesh for the density of states, spin-polarised): 2.5 min on 16 vCPUs (AMD EPYC)."]}}